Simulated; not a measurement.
{"formula": "ZrZnGaAl", "space_group": "Pmmm", "property": "electron–phonon coupling and superconductivity", "method": {"name": "Harmonic phonons and their coupling to the electrons by linear response in r²SCAN, without spin–orbit coupling, and then the isotropic Eliashberg equations, with an assumed μ* of 0.13, the conventional value (arXiv:cond-mat/9604124), which we take at the phonons' root mean square energy", "program": "dft", "known_error": "In our tests on 39 superconductors it gave 0.3 to 5.5 times the measured transition temperature, and typically 1.3 times, on 20 its λ was typically 1.5 times the value inferred from experiment, and a few metals that hardly superconduct, or don't, got transitions of up to 12 K."}, "notes": ["The mesh of phonons stands for a supercell 12 Å wide. The electrons' smearing of 0.4 eV, with which the phonons were calculated, can hide a weak charge-density wave. For the sums over the Fermi surface, the phonons and their coupling were interpolated onto a much denser mesh.", "A transition temperature of zero means that none was found down to 0.1 K."], "caution": "Some of these results are doubtful; see the notes after them.", "values": {"electron_phonon_coupling_lambda": 0.19, "lambda_by_the_element_that_moves": {"Zr": 0.05, "Zn": 0.04, "Ga": 0.05, "Al": 0.05}, "three_lowest_branches_share_of_lambda_percent": 25, "most_strongly_coupled_share_of_the_zone_that_gives_half_of_lambda_percent": 41, "superconducting_temperature_K": 0.0, "superconducting_temperature_at_other_mu_star_K": {"0.10": 0, "0.16": 0}, "superconducting_temperature_anisotropic_K": 0.0, "sommerfeld_coefficient_with_phonon_enhancement_mJ_per_K2_per_mol_of_formula_units": 2.5, "states_of_both_spins_at_fermi_level_per_eV_per_atom": 0.22, "plasma_energy_eV": 5.7, "root_mean_square_fermi_speed_1e6_m_per_s": 0.98, "coupling_weighted_logarithmic_mean_phonon_energy_meV": 21, "coupling_weighted_root_mean_square_phonon_energy_meV": 24, "lambda_times_mean_square_phonon_energy_meV2": 120, "phonon_energy_below_which_half_of_lambda_lies_meV": 23, "highest_phonon_energy_meV": 41}, "structure": {"cell": {"a": 4.013, "b": 4.044, "c": 4.08}, "sites": [["Zr", "1a", 0, 0, 0], ["Zn", "1g", 0, 0.5, 0.5], ["Ga", "1f", 0.5, 0.5, 0], ["Al", "1d", 0.5, 0, 0.5]], "relaxed_in": "r²SCAN", "starting_structure": "a calculated one from the Alexandria database"}, "ground_state": {"method": "r²SCAN", "program": "dft", "energy_above_hull_meV_per_atom": 0, "magnetic_order": "none"}, "notes_on_the_results": {"notes": ["With an eighth of the points on the mesh for the Fermi surface, λ comes out within 1%. The full mesh's density of states is within 3% of the converged one. The phonons' own mesh wasn't refined. The phonons were calculated directly at none of the wavevectors that would double the primitive cell, so an instability there could be missed."]}, "run_times": {"this_property": ["r²SCAN single point (4 atoms, 128 k-points): 4 s on 4 vCPUs (Intel Xeon).", "r²SCAN relaxation (4 atoms, 588 k-points, 3 steps): 10 s on 4 vCPUs (Intel Xeon).", "r²SCAN relaxation (4 atoms, 3,168 k-points, 3 steps): 14 s on 16 vCPUs (Intel Xeon).", "r²SCAN DFPT electron–phonon coupling with its ground state, Boltzmann resistivity and Eliashberg equations (4 atoms, 9×9×9 k-mesh, 3×3×3 q-mesh, 20×20×20 fine k- and q-mesh): 7.2 min on 60 vCPUs (Intel Xeon).", "Together these used 7.3 vCPU-hours."]}}